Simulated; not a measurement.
{"formula": "YAl", "space_group": "Pm-3m", "property": "orbital make-up of the electronic states", "method": {"name": "r²SCAN, with Löwdin's projections of the states", "program": "our DFT code", "known_error": "In our tests on 61 crystals, our DFT code and VASP agreed within 0.05 eV on a centre and 1 point on a share nine times in ten, but another choice of orbitals often changes a share by 10 to 60% of itself, and typically moves a centre by 0.1 eV, or by 0.3 for an early metal's d and 0.7 for a metal's p."}, "notes": ["Our DFT code projects the states on free atoms' orbitals, made orthogonal by Löwdin's method, and our own script averages over energy, so counts and shares are approximate.", "A shell's centre is the mean energy of the middle 80% of its filled states, over all its element's atoms, and its marks are the means around their 10% and 90% points. Its count includes its share of the bonds, so a formally empty shell has one too.", "Energies are from the Fermi level, and states are counted down to −17 eV. A shell may have gaps between its marks, so its centre is a mean and needn't be a level. Weight in a distant band can pull a mark far out, and the centre too.", "Densities of states are of both spins, and are converged to about 5%, except beside narrow peaks and in dips. Those at the Fermi level are averaged over about 0.1 eV, so beside a steep edge they take in its tail.", "The rest of the states lies in shells that aren't named, such as most elements' outer s, or in no orbital, as between the atoms. Most metals' empty p shells aren't projected on, so their neighbours' counts and shares take in part of that weight.", "The d shell of Y is wide enough to take in part of the neighbours' states, so its weight in the filled states and at the Fermi level can be too high.", "The remaining notes are on the crystal's structure and ground state.", "A real form can lie above another if it is made at high pressure or temperature. DFT can also misrank two forms, as r²SCAN puts rutile above anatase, and hcp Co above bcc."], "values": {"filled_shells": {"Y 4d": {"electrons_per_atom": 2.2, "centre_eV": -2.19, "lower_mark_eV": -5.3, "upper_mark_eV": -0.5}, "Al 3p": {"electrons_per_atom": 2.1, "centre_eV": -2.3, "lower_mark_eV": -5.1, "upper_mark_eV": -0.9}}, "states_at_the_fermi_level_per_eV_per_atom": 0.32, "mean_states_per_eV_per_atom_in_ranges_from_the_fermi_level": {"−1.5 to 0 eV": 0.52, "−0.3 to 0 eV": 0.31, "0 to 0.3 eV": 0.36, "0 to 1.5 eV": 0.96}, "shares_at_the_fermi_level_percent": {"Y 4d": 66, "Al 3p": 19, "the rest": 15}, "states_at_the_fermi_level_per_eV_per_atom_of_its_element": {"Y 4d": 0.42, "Al 3p": 0.12}}, "structure": {"cell": {"a": 3.602}, "sites": [["Y", "1a", 0, 0, 0], ["Al", "1b", 0.5, 0.5, 0.5]], "relaxed_in": "r²SCAN", "starting_structure": "a calculated one from the Materials Project"}, "ground_state": {"method": "r²SCAN", "program": "our DFT code", "energy_above_hull_meV_per_atom": 41, "magnetic_order": "none"}, "notes_on_the_results": {"notes": ["Within 1.5 eV of the Fermi level the density of states, per eV and atom and averaged over about 0.1 eV, is highest (1.44) at +0.90 eV. Within 1.5 eV of the Fermi level it is lowest (0.30) at −0.05 eV.", "The remaining notes are on the crystal's structure and ground state.", "The crystal lies 41 meV per atom above another structure of this formula, one built by analogy with a form of TbAl, in space group Pbcm."]}, "run_times": {"this_property": ["Our DFT code, r²SCAN single point with density of states (2 atoms, 10×10×10 k-mesh, 18×18×18 k-mesh for the density of states): 4 s on 4 vCPUs (AMD EPYC)."]}}